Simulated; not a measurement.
{"formula": "K2NaIrH6", "space_group": "Fm-3m", "property": "refractive index and optical absorption", "method": {"name": "r²SCAN by independent particles, moved to HSE06's gap, without excitons, local fields, phonons or spin–orbit coupling", "program": "dft", "known_error": "In our tests on 54 crystals with direct gaps over 1.2 eV, it missed the refractive index measured below the gap by 3% on average, while Abbe numbers were about a quarter too high, and absorption near the edge was often only half the measured."}, "notes": ["If p, d or f levels of Ir form a band edge, spin–orbit coupling mixes them, which can brighten a weak or forbidden transition, though not one that parity forbids.", "If this gap lies between the filled and the empty d levels of Ir, excitations within that shell can absorb light far below it.", "The onsets share the error of HSE06's gap. In our tests on nine compounds of Pd, Pt or Ir without moments, none an oxide, fluoride or chloride, HSE06 missed the measured gap by 0.3 eV on average, either way.", "The remaining notes are on the crystal's structure and ground state.", "The gap in r²SCAN is typically 20 to 30% too narrow, by our tests.", "With spin–orbit coupling a gap in r²SCAN is usually too narrow, so it needn't be nearer the real one than the gap without."], "caution": "Some of these results are doubtful; see the notes after them.", "values": {"refractive_index_at_long_wavelengths": 1.83, "electronic_permittivity": 3.35, "refractive_index_at_589_nm": 1.87, "abbe_number": 27, "onset_of_direct_absorption_at_1_per_μm_eV": 5.09, "onset_above_band_gap_eV": 1.21, "onset_of_direct_absorption_at_10_per_μm_eV": 5.24, "direct_absorption_at_589_nm_per_μm": 0, "efficiency_of_an_ideal_solar_cell_0.5_μm_thick_by_direct_absorption_percent": 0.0}, "structure": {"cell": {"a": 8.021}, "sites": [["K", "8c", 0.25, 0.25, 0.25], ["Na", "4a", 0, 0, 0], ["Ir", "4b", 0.5, 0.5, 0.5], ["H", "24e", 0.2903, 0, 0]], "relaxed_in": "r²SCAN", "starting_structure": "a calculated one from the Alexandria database"}, "ground_state": {"method": "r²SCAN", "program": "dft", "energy_above_hull_meV_per_atom": 4, "magnetic_order": "none"}, "notes_on_the_results": {"notes": ["Every transition is moved up by 0.96 eV, which makes the least direct gap 3.89 eV, as in HSE06. That is also its band gap.", "The transition across r²SCAN's least direct gap, at X, is forbidden or nearly so: its Kane energy 2|p|²/m is under 0.01 eV. The first transition at that point whose mean Kane energy is 1 eV or more lies 1.23 eV higher.", "Direct absorption that is under 1 per μm, but can still matter in a thick piece, begins at the least direct gap of 3.89 eV.", "Up to 11 eV, the mean ε₂, smoothed by 0.1 eV, has peaks of 5.0 at 6.2 eV, 5.0 at 7.0 eV and 5.1 at 8.0 eV.", "Spin–orbit coupling, which is left out, narrows the least direct gap by 0.34 eV, and may move the onsets by as much."]}, "run_times": {"this_property": ["HSE06 single point (10 atoms, 4×4×4 k-mesh): 32 s on 16 vCPUs (Intel Xeon).", "r²SCAN single point with independent-particle optics (10 atoms, 5×5×5 k-mesh, 60 bands, k·p interpolation between the k-points): 9 s on 4 vCPUs (AMD EPYC).", "r²SCAN single point with independent-particle optics (10 atoms, 5×5×5 k-mesh, 1 k-point for the optics, 21 empty bands): 3 s on 4 vCPUs (AMD EPYC).", "Together these used 9.3 vCPU-minutes."]}}